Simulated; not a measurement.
{"formula": "SrSn2", "space_group": "P6_3mc", "property": "Mössbauer parameters", "of": {"nucleus": "119Sn"}, "method": {"name": "r²SCAN", "program": "dft", "known_error": "In our tests its isomer shifts missed 27 measured ones by 0.12 mm/s on average, and its splittings were typically a quarter off, and too large for tin(II)."}, "notes": ["The parameters are for atoms at rest. Velocities are for the γ ray of 23.87 keV. The splitting has the sign of eQVzz, for the excited level's tabulated quadrupole moment Q of −132 mb (Stone, IAEA, INDC(NDS)-0833, 2021). A site's number counts its element's sites in the structure's order.", "The isomer shift is against CaSnO₃ or SnO₂, from the density at the nucleus by a straight line that is fitted to the measured shifts of 27 sites. How well it ranks similar crystals hasn't been tested.", "Spin–orbit coupling is left out, which can move the gradients at and beside Sn. In our tests it moved some heavy elements' by next to nothing, and Bi's in Bi₂Se₃ by over half."], "values": {"sites": {"Sn1": {"isomer_shift_mm_per_s": 2.13, "quadrupole_splitting_mm_per_s": 0.7, "Vzz_1e21_V_per_m2": -8.5, "asymmetry": 0, "Vzz_axis": "along c"}, "Sn2": {"isomer_shift_mm_per_s": 2.05, "quadrupole_splitting_mm_per_s": 1.0, "Vzz_1e21_V_per_m2": -12.0, "asymmetry": 0, "Vzz_axis": "along c"}}, "mean_isomer_shift_mm_per_s": 2.09}, "structure": {"cell": {"a": 4.567, "c": 11.246}, "sites": [["Sr", "2b", "1/3", "2/3", 0], ["Sn", "2a", 0, 0, 0.2048], ["Sn", "2b", "1/3", "2/3", 0.3174]], "relaxed_in": "r²SCAN", "starting_structure": "a guess, made by putting other elements into another crystal's structure, and relaxing or resizing it with learned potentials"}, "ground_state": {"method": "r²SCAN", "program": "dft", "energy_above_hull_meV_per_atom": 0, "magnetic_order": "none"}, "notes_on_the_results": {"notes": ["By Löwdin's projections, Sn1's valence shell holds 1.40 s and 2.70 p electrons, of which the p orbital along the axis of Vzz holds 1.03 electrons, and the two across it 0.84 each on average; Sn2's valence shell holds 1.36 s and 2.87 p electrons, of which the p orbital along the axis of Vzz holds 1.09 electrons, and the two across it 0.89 each on average. These counts move charge from anions to cations, so they compare only between sites with like neighbours, and to about 0.03 electron. In our tests such counts followed large changes of a gradient, but not always those of about 10%. In a few test crystals an s electron was worth about +3.6 mm/s of shift, and a p electron −0.4."]}, "run_times": {"this_property": ["r²SCAN single point with electric field gradients (6 atoms, 2,592 k-points): 23 s on 16 vCPUs (Intel Xeon).", "r²SCAN single point with electric field gradients (6 atoms, 1,176 k-points): 38 s on 4 vCPUs (Intel Xeon).", "r²SCAN single point (6 atoms, 605 k-points): 35 s on 4 vCPUs (Intel Xeon).", "Together these used 11 vCPU-minutes."]}}